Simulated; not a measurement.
{"formula": "PdPt2", "space_group": "I4/mmm", "property": "Bader charges", "method": {"name": "r²SCAN, with Bader's analysis of the density", "program": "our DFT code", "known_error": "In our tests on over 100 crystals, our DFT code's and VASP's mean charges of an element differed by 0.01 e in the median, and by about 0.3 e at most, in perchlorates, where our DFT code's match a calculation with all the electrons."}, "notes": ["A Bader charge is not an oxidation state: in a salt it's usually smaller, and in an alloy it also counts how the atoms share the space.", "Our own script averages the atoms' charges, and gives any maximum of the density on a bond between two like atoms of a non-metal or metalloid to those atoms.", "Electrons between the atoms, as in an electride, count as an atom's unless the density has a maximum there.", "The values leave out spin–orbit coupling.", "The remaining notes are on the crystal's structure and ground state.", "Another structure of this formula, one from our own calculations in space group P-1, lies 12 meV per atom below the crystal."], "caution": "The crystal's structure or ground state is in some doubt; see the notes after the results.", "values": {"mean_charges_e": {"Pd": 0.14, "Pt": -0.07}, "mean_basin_volumes_Å3": {"Pd": 13.9, "Pt": 15.8}}, "structure": {"cell": {"a": 2.773, "c": 11.834}, "sites": [["Pd", "2a", 0, 0, 0], ["Pt", "4e", 0, 0, 0.3337]], "relaxed_in": "r²SCAN", "starting_structure": "a calculated one from the Alexandria database"}, "ground_state": {"method": "r²SCAN", "program": "our DFT code", "energy_above_hull_meV_per_atom": 14, "magnetic_order": "ferromagnetic"}, "notes_on_the_results": {"notes": ["The remaining notes are on the crystal's structure and ground state.", "DFT often gives a metal weak moments that the real one lacks, so this one's may not be real.", "The moments vanish in a run with spin–orbit coupling, so the magnetic order that is given may exist only without it."]}, "run_times": {"this_property": ["Our DFT code, r²SCAN single point with Bader charges (6 atoms, 2,304 k-points, spin-polarised): 33 s on 16 vCPUs (AMD EPYC)."]}}